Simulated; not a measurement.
{"formula": "LaCo4B", "space_group": "P6/mmm", "property": "orbital make-up of the electronic states", "method": {"name": "r²SCAN, with Löwdin's projections of the states", "program": "our DFT code", "known_error": "In our tests on 61 crystals, our DFT code and VASP agreed within 0.05 eV on a centre and 1 point on a share nine times in ten, but another choice of orbitals often changes a share by 10 to 60% of itself, and typically moves a centre by 0.1 eV, or by 0.3 for an early metal's d and 0.7 for a metal's p."}, "notes": ["Our DFT code projects the states on free atoms' orbitals, made orthogonal by Löwdin's method, and our own script averages over energy, so counts and shares are approximate.", "A shell's centre is the mean energy of the middle 80% of its filled states, over all its element's atoms, and its marks are the means around their 10% and 90% points. Its count includes its share of the bonds, so a formally empty shell has one too.", "Energies are from the Fermi level, and states are counted down to −12 eV, or −17 for La 5d and B 2p. A shell may have gaps between its marks, so its centre is a mean and needn't be a level. Weight in a distant band can pull a mark far out, and the centre too.", "Densities of states are of both spins, and are converged to about 5%, except beside narrow peaks and in dips. Those at the Fermi level are averaged over about 0.1 eV, so beside a steep edge they take in its tail.", "The rest of the states lies in shells that aren't named, such as most elements' outer s, or in no orbital, as between the atoms. Most metals' empty p shells aren't projected on, so their neighbours' counts and shares take in part of that weight.", "The d shell of La is wide enough to take in part of the neighbours' states, so its weight in the filled states and at the Fermi level can be too high.", "The f shell of La is empty in the free atom, so its count is mixed in from other states, and its weight in the filled states and at the Fermi level depends much on the projection.", "The remaining notes are on the crystal's structure and ground state.", "r²SCAN puts the magnetic metals Cr, Fe and Co too low in energy beside many of their compounds, so one that has been made can seem unstable, most of all where that element is among its competing phases.", "r²SCAN can give a metal moments that are too large, or that the real one lacks, and can choose the wrong order."], "caution": "The crystal's structure or ground state is in some doubt; see the notes after the results.", "structure": {"cell": {"a": 5.16, "c": 6.766}, "sites": [["La", "1a", 0, 0, 0], ["La", "1b", 0, 0, 0.5], ["Co", "2c", "1/3", "2/3", 0], ["Co", "6i", 0.5, 0, 0.2888], ["B", "2d", "1/3", "2/3", 0.5]], "relaxed_in": "r²SCAN", "starting_structure": "a calculated one from the Materials Project"}, "values": {"filled_shells": {"La 5d": {"electrons_per_atom": 2.5, "centre_eV": -2.97, "lower_mark_eV": -6.6, "upper_mark_eV": -0.8}, "La 4f": {"electrons_per_atom": 0.3, "centre_eV": -1.9, "lower_mark_eV": -4.2, "upper_mark_eV": -0.4}, "Co 3d": {"electrons_per_atom": 7.8, "centre_eV": -2.3, "lower_mark_eV": -4.2, "upper_mark_eV": -0.7}, "B 2p": {"electrons_per_atom": 2.7, "centre_eV": -3.96, "lower_mark_eV": -6.5, "upper_mark_eV": -1.4}}, "states_at_the_fermi_level_per_eV_per_atom": 0.56, "mean_states_per_eV_per_atom_in_ranges_from_the_fermi_level": {"−1.5 to 0 eV": 1.12, "−0.3 to 0 eV": 0.66, "0 to 0.3 eV": 0.8, "0 to 1.5 eV": 0.78}, "shares_at_the_fermi_level_percent": {"Co 3d": 74, "La 5d": 9, "B 2p": 6, "La 4f": 2, "the rest": 9}, "states_at_the_fermi_level_per_eV_per_atom_of_its_element": {"La 5d": 0.31, "La 4f": 0.06, "Co 3d": 0.63, "B 2p": 0.19}}, "ground_state": {"method": "r²SCAN", "program": "our DFT code", "energy_above_hull_meV_per_atom": 96, "magnetic_order": "ferromagnetic"}, "notes_on_the_results": {"notes": ["Within 1.5 eV of the Fermi level the density of states, per eV and atom and averaged over about 0.1 eV, is highest (1.79) at the lower end of that range. Within 1.5 eV of the Fermi level it is lowest (0.54) at −0.05 eV.", "The remaining notes are on the crystal's structure and ground state.", "A distortion to a lower symmetry strains the crystal by up to 1.4% and shifts atoms by up to 0.03 Å, which is averaged out in the structure that is given."]}, "run_times": {"this_property": ["Our DFT code, r²SCAN single point with density of states (12 atoms, 800 k-points, 2,250-point k-mesh for the density of states, spin-polarised): 2.9 min on 16 vCPUs (Intel Xeon)."]}}